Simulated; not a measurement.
{"formula": "Mg2Ir2PdZn5", "space_group": "P4/mbm", "property": "Bader charges", "method": {"name": "r²SCAN, with Bader's analysis of the density", "program": "our DFT code", "known_error": "In our tests on over 100 crystals, our DFT code's and VASP's mean charges of an element differed by 0.01 e in the median, and by about 0.3 e at most, in perchlorates, where our DFT code's match a calculation with all the electrons."}, "notes": ["A Bader charge is not an oxidation state: in a salt it's usually smaller, and in an alloy it also counts how the atoms share the space.", "Our own script averages the atoms' charges, and gives any maximum of the density on a bond between two like atoms of a non-metal or metalloid to those atoms.", "Electrons between the atoms, as in an electride, count as an atom's unless the density has a maximum there.", "The values leave out spin–orbit coupling."], "values": {"mean_charges_e": {"Mg": 1.59, "Ir": -1.76, "Pd": -0.5, "Zn": 0.17}, "mean_basin_volumes_Å3": {"Mg": 6.1, "Ir": 25.6, "Pd": 19.8, "Zn": 14.7}}, "structure": {"cell": {"a": 8.951, "c": 3.906}, "sites": [["Mg", "4g", 0.1698, 0.6698, 0], ["Ir", "4g", 0.3739, 0.8739, 0], ["Pd", "2a", 0, 0, 0], ["Zn", "2c", 0, 0.5, 0.5], ["Zn", "8j", 0.0712, 0.1971, 0.5]], "relaxed_in": "r²SCAN", "starting_structure": "a calculated one from the Alexandria database"}, "ground_state": {"method": "r²SCAN", "program": "our DFT code", "energy_above_hull_meV_per_atom": 85, "magnetic_order": "none"}, "run_times": {"this_property": ["Our DFT code, r²SCAN single point with Bader charges (20 atoms, 288 k-points): 35 s on 16 vCPUs (Intel Xeon)."]}}